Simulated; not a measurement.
{"formula": "La3EuZr4O14", "space_group": "R-3m", "property": "Bader charges", "method": {"name": "r²SCAN, with Bader's analysis of the density", "program": "our DFT code", "known_error": "In our tests on over 100 crystals, our DFT code's and VASP's mean charges of an element differed by 0.01 e in the median, and by about 0.3 e at most, in perchlorates, where our DFT code's match a calculation with all the electrons."}, "notes": ["A Bader charge is not an oxidation state: in a salt it's usually smaller, and in an alloy it also counts how the atoms share the space.", "Our own script averages the atoms' charges, and gives any maximum of the density on a bond between two like atoms of a non-metal or metalloid to those atoms.", "The remaining notes are on the crystal's structure and ground state.", "r²SCAN puts Eu's filled 4f levels too high, which narrows the gap of a compound of divalent Eu or closes it, and its volume can be 5% too small. It also binds trivalent Eu too weakly, by about 0.6 eV for each Eu atom beyond its usual error, in our test against measurement.", "Beside the open 4f shell of trivalent Ce, Eu or Yb, the gap in r²SCAN usually opens at the 4f levels, and was 4 to 8 times too narrow in our tests on five oxides.", "r²SCAN can choose the wrong magnetic order, or give one to a crystal that really has none."], "caution": "The crystal's structure or ground state is in some doubt; see the notes after the results.", "values": {"mean_charges_e": {"La": 2.17, "Eu": 2.1, "Zr": 2.68, "O": -1.38}, "mean_basin_volumes_Å3": {"La": 18.1, "Eu": 15.6, "Zr": 10.1, "O": 14.4}}, "structure": {"cell": {"a": 7.615, "c": 18.628}, "sites": [["La", "9d", 0.5, 0, 0.5], ["Eu", "3a", 0, 0, 0], ["Zr", "3b", 0, 0, 0.5], ["Zr", "9e", 0.5, 0, 0], ["O", "6c", 0, 0, 0.1211], ["O", "18h", 0.1384, 0.8616, 0.4442], ["O", "18h", 0.139, 0.861, 0.6938]], "relaxed_in": "r²SCAN", "starting_structure": "a guess, made by putting other elements into another crystal's structure, and relaxing or resizing it with learned potentials"}, "ground_state": {"method": "r²SCAN", "program": "our DFT code", "energy_above_hull_meV_per_atom": 1, "magnetic_order": "ferromagnetic", "kind_of_order_is_decided_in_this_method": false}, "notes_on_the_results": {"notes": ["The remaining notes are on the crystal's structure and ground state.", "Its Eu has a moment of about 6 μB, which marks it as trivalent, or nearly so. The real trivalent ion has no moment in its ground state, since its orbital moment, which is left out here, cancels its spin. r²SCAN also puts its one empty majority-spin 4f level at or just above the Fermi level, which closes any real gap or makes it far too narrow.", "The magnetic order is undecided, since the lowest states are too close to rank with confidence. The spins lie 7.6 Å or more apart and hardly couple, so they would be paramagnetic at all but the lowest temperatures.", "The gap depends on the order: in r²SCAN and on the same k-points, another state, with opposed spins and no net moment, has a gap that is 0.07 eV wider."]}, "run_times": {"this_property": ["Our DFT code, r²SCAN single point with Bader charges (22 atoms, 128 k-points, spin-polarised): 35 s on 16 vCPUs (Intel Xeon)."]}}